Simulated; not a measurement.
{"property": "core-level binding energies and their shifts (XPS)", "surface": "bare MgO(100)", "species": "BCl3 (boron trichloride), adsorbed whole. Its B is bonded to 1 O of the surface; 3 of its Cl are each bonded to 1 Mg of the surface. Within the slab 1 Mg–O bond opened.", "structure_from": "r²SCAN+rVV10 in our DFT code relaxed it, after a search with a learned potential. It's the lowest structure found in which the adsorbate stays whole, and its reactions, which may lead lower, weren't searched for. In that functional it lies at -2.27 eV from the clean slab and the free adsorbate.", "series": ["Core levels after adsorption of chlorinating gases on bare MgO(100), changing the gas", "Core levels after adsorption of BCl3 on bare oxides, changing the oxide"], "slab": "The slab was cut from the bulk crystal, with 3 planes, of which the lowest is held. Its back is bare and relaxed. Here its cell has 48 Mg, 48 O, B and 3 Cl in all, on 1.41 nm², which makes 0.71 of the added species per nm².", "definition": "A binding energy is the energy that takes one electron out of that atom's core shell, with the other electrons relaxed and the nuclei held, as in the main line of an X-ray photoelectron spectrum (XPS). It counts from the clean face's vacuum level, with the substrate's own lines held where they are on the clean face, as spectra are aligned in practice. A measured spectrum counts from the sample's Fermi level, and so lies several eV lower, so it's the distances between the lines here, the substrate's included, that compare with one. A shift is this line less the other, so that a positive one is a higher binding energy. Its initial-state part is the change in the depth of the shell's Kohn–Sham level without a hole, and its final-state part is the rest, which is negative where the hole is better screened. Satellites, multiplets and vibrations are left out.", "method": "Plane-wave PAW DFT in VASP 6.6.1, in r²SCAN, HSE06 and PBEsol, all on that one structure, with a cutoff of 450 eV, real-space projectors, Gaussian smearing of 0.05 eV, the Γ point, and the Coulomb kernel cut off across the vacuum. The PAW files are Mg_GW, O, B and Cl_GW. Each energy is the difference of two self-consistent total energies, with and without the hole (ΔSCF). The hole is spherical and has no spin, and the rest of the core is frozen. The runs have no spin. The electron leaves the slab. Our own classical correction turns the thin slab, with a hole in every cell, into a thick solid with one hole. It treats the hole as a charge in a layered dielectric (after Komsa and Pasquarello, Phys. Rev. Lett. 110, 095505, 2013), whose permittivity is the slab's own answer to a field in r²SCAN. With a hole the bands' fillings are held, with few or no empty bands, so VASP's warnings of too few bands and of their order are expected. The energy is minimised until a step gains under 3 meV, or for at most 16 steps (twice, if those still gain over 30), in PBEsol from the ground state's orbitals, and then in each other functional from the last one's. That aims at the state which grows out of the ground state, though where the hole pulls an empty level down, electrons can drift into it. Charges are Bader's, from critic2, and count the hole's own. They're only a rough guide to a shift, since a hole makes its atom's basin swell, and the border between two atoms of one element moves easily. So a species' gain of Bader electrons overstates what the hole draws from the slab, most of all where its atom is bonded to the surface. A bond here is a distance within about 0.4 Å of the sum of two covalent radii.", "scale": "The calculation gives only differences, so each functional is made to match one measured line of each element, which no shift depends on: B 1s at 199.98 eV in BCl3 gas (as given by Beach, 1985); Cl 2p3/2 at 207.39 eV in HCl gas (as given by Beach, 1985); Mg 2p3/2 at 49.5 eV from the Fermi level in magnesium (as given by the X-Ray Data Booklet), with HSE06 made to match r²SCAN on MgCp2 gas instead; O 1s at 539.9 eV in H2O gas (as given by Ozaki et al., 2016). ", "known_errors": "Our lab check was on OH, water and small molecules on oxides, half of them on TiO₂. r²SCAN missed 14 measured shifts between two lines of one element in one sample by 0.30 eV on average, or 11% of their mean size (HSE06 by 0.31 eV and PBEsol by 0.29 eV), and by 1.1 at most, and had the right sign in 14 of the 14 of 0.2 eV or more. It missed 4 distances between lines of unlike elements by 0.34 eV on average, or 0.16% (HSE06 by 0.26 eV and PBEsol by 0.53 eV), and by 0.5 at most. That met our own marks. It had no case like this one, with such a species on this sort of substrate, so these values' errors may be larger. The scale of Mg is set in a metallic crystal, and carries over to other materials less well. On such scales r²SCAN's binding energies of gases were off from measurements by -0.1 to +0.1 eV for Sn, -1.2 to -0.3 eV for Ti, -1.1 to -0.3 eV for Cr, +0.3 to +0.4 eV for Fe and +0.2 to +0.9 eV for Co (at most 0.3%), and no other element was tested. A distance between such a line and another element's has that error too, and shifts between like compounds should be surer. On the molecules by which we chose the PAW files, r²SCAN's shifts differed on average from those of all-electron PySCF, whose whole core relaxes, by 0.10 eV for B (3%; 5 molecules; 0.12 eV in the final-state part alone), 0.09 eV for Cl (3%; 7 molecules; 0.03 eV in the final-state part alone), 0.29 eV for Mg (12%; 4 molecules; 0.07 eV in the final-state part alone) and 0.03 eV for O (2%; 8 molecules; 0.05 eV in the final-state part alone). In tests on a few insulators and semiconductors, a line moved by 0.03 eV on average and 0.16 at most with the holes twice as far apart, at the same coverage (21 holes, in PBEsol); by 0.03 eV on average and 0.10 at most with a thicker slab (9 holes, in PBEsol); by 0.01 eV on average and 0.08 at most with a finer k-mesh (15 holes, in PBEsol); by 0.03 eV on average and 0.13 at most with a cutoff of 600 eV and exact projectors (9 holes, in r²SCAN). Between our thin slabs of one compound, the distance of the substrate's own lines from each other varies by up to about 0.4 eV (0.7 in SrTiO₃). No shift of a surface species from a free molecule was checked against measurements, and such a one also has the error of the face's vacuum level. The lines are for this coverage, and include the field of the species in the other cells. In three PBEsol tests outside metals, a quarter of the coverage moved a line by 0.14 to 0.37 eV, or 14 to 27% of the species' change to the vacuum level. A line also depends on its structure: bonds 0.02 Å shorter moved one molecule's Hf 4f by 0.22 eV.", "substrate": {"about": "Its own lines are of a hole on one atom near the clean slab's middle, which is only 2 Å under its outermost atoms, moved by their initial-state shifts to the mean of that element's atoms there.", "binding_energy_eV": {"Mg 2p3/2": {"r²SCAN": 53.14, "HSE06": 53.14, "PBEsol": 53.01}, "O 1s": {"r²SCAN": 533.87, "HSE06": 533.69, "PBEsol": 534.04}}, "electronic_permittivity_in_the_slab's_middle_in_r²SCAN": 3.1, "change_of_the_vacuum_level_from_the_clean_face's_in_r²SCAN_eV": 0.95}, "lines": [{"line": "B 1s", "atom": "B1", "which_is": "B in BCl3, bonded to 3 Cl, and to O of the surface", "atoms_like_it_with_itself": 1, "bond_lengths_ang": {"Cl": [1.89, 1.89, 1.92], "surface O": [1.42]}, "height_over_the_clean_face's_outermost_heavy_atom_ang": 1.9, "binding_energy_eV": {"r²SCAN": 197.39, "HSE06": 197.28, "PBEsol": 197.43}, "shifts": [{"from": "free BCl3's B bonded to 3 Cl", "eV": {"r²SCAN": -2.59, "HSE06": -2.7, "PBEsol": -2.55}, "initial-state_part_in_r²SCAN_eV": -1.46, "final-state_part_in_r²SCAN_eV": -1.13}], "in_r²SCAN": {"bader_charge_without_and_with_the_hole_e": [2.12, 0.99], "species'_gain_of_bader_electrons_with_the_hole": 0.49, "correction_for_the_hole's_images_already_included_eV": 2.17}}, {"line": "Cl 2p3/2", "atom": "Cl2", "which_is": "Cl in BCl3, bonded to B, and to Mg of the surface", "atoms_like_it_with_itself": 3, "bond_lengths_ang": {"B": [1.89], "surface Mg": [2.71]}, "height_over_the_clean_face's_outermost_heavy_atom_ang": 2.7, "binding_energy_eV": {"r²SCAN": 203.78, "HSE06": 203.72, "PBEsol": 203.81}, "shifts": [{"from": "free BCl3's Cl bonded to B", "eV": {"r²SCAN": -3.1, "HSE06": -3.17, "PBEsol": -3.05}, "initial-state_part_in_r²SCAN_eV": -1.88, "final-state_part_in_r²SCAN_eV": -1.22}], "in_r²SCAN": {"bader_charge_without_and_with_the_hole_e": [-0.75, 0.0], "species'_gain_of_bader_electrons_with_the_hole": 0.14, "range_of_the_like_atoms'_initial-state_shifts_from_this_one_eV": [-0.11, 0.0], "correction_for_the_hole's_images_already_included_eV": 2.21}}, {"line": "Mg 2p3/2", "atom": "Mg3", "which_is": "surface Mg bonded to 5 O, and to Cl of the species", "atoms_like_it_with_itself": 3, "bond_lengths_ang": {"O": [2.02, 2.11, 2.11, 2.16, 2.25], "species Cl": [2.71]}, "height_over_the_clean_face's_outermost_heavy_atom_ang": 0.1, "binding_energy_eV": {"r²SCAN": 54.08, "HSE06": 54.12, "PBEsol": 53.91}, "shifts": [{"from": "the substrate's own line", "eV": {"r²SCAN": 0.94, "HSE06": 0.98, "PBEsol": 0.91}, "initial-state_part_in_r²SCAN_eV": 0.73, "final-state_part_in_r²SCAN_eV": 0.21}], "in_r²SCAN": {"bader_charge_without_and_with_the_hole_e": [1.68, 2.26], "range_of_the_like_atoms'_initial-state_shifts_from_this_one_eV": [-0.23, 0.02], "correction_for_the_hole's_images_already_included_eV": 1.94}}, {"line": "O 1s", "atom": "O4", "which_is": "surface O bonded to 4 Mg, and to B of the species", "atoms_like_it_with_itself": 1, "bond_lengths_ang": {"Mg": [2.24, 2.25, 2.25, 2.29], "species B": [1.42]}, "height_over_the_clean_face's_outermost_heavy_atom_ang": 0.5, "binding_energy_eV": {"r²SCAN": 535.89, "HSE06": 535.75, "PBEsol": 535.95}, "shifts": [{"from": "the substrate's own line", "eV": {"r²SCAN": 2.02, "HSE06": 2.06, "PBEsol": 1.91}, "initial-state_part_in_r²SCAN_eV": 1.9, "final-state_part_in_r²SCAN_eV": 0.12}], "in_r²SCAN": {"bader_charge_without_and_with_the_hole_e": [-1.68, -0.97], "correction_for_the_hole's_images_already_included_eV": 2.04}}], "agreement_of_the_functionals": {"shifts_whose_sign_they_agree_on": 4, "shifts_whose_sign_they_disagree_on": 0, "their_mean_span": "0.12 eV, or 6% of the shifts' mean size"}, "clean_face's_top_atoms'_binding_energies_in_r²SCAN_eV": ["O bonded to 5 Mg, 0.0 Å deep: 533.71", "Mg bonded to 5 O, 0.0 Å deep: 53.87"], "structure": {"about": "In Å, with z along the outward normal. The atoms with lines are numbered, and the rest of the species and the slab's nearest atoms follow.", "cell_ang": [[11.866, 0.0, 0.0], [0.0, 11.866, 0.0], [0.0, 0.0, 17.0]], "atoms": ["B1 0.00 0.00 0.00", "Cl2 -0.58 1.63 0.75", "Mg3 -1.43 1.68 -1.83", "O4 0.10 0.09 -1.41", "Cl 1.64 -0.53 0.76", "Cl -1.27 -1.30 0.61", "O -2.86 3.11 -1.91", "O 0.14 3.08 -1.95", "O -2.85 0.13 -1.93", "O -1.33 1.57 -3.98", "Mg -1.46 -1.46 -1.86", "Mg 1.69 -1.44 -1.83", "Mg 1.68 1.67 -1.90", "Mg 0.12 0.11 -4.11", "Mg -1.36 4.58 -1.94", "Mg -4.34 1.60 -1.94", "Mg -2.84 3.09 -4.02", "O 0.14 -2.86 -1.93", "Mg 0.12 3.08 -4.01", "Mg -2.84 0.12 -4.00", "O 3.09 0.13 -1.95", "O -1.34 -1.34 -3.98", "O 1.58 -1.34 -3.98", "O 1.58 1.57 -3.99", "O -2.88 -2.88 -1.94"]}, "run_times": ["the ground state of a slab in VASP, in PBEsol and then r²SCAN and then HSE06, with its answer to a field (100 atoms): 617 s on 16 vCPUs (AMD EPYC).", "a core hole of a slab in VASP, in PBEsol and then r²SCAN and then HSE06, 4 runs (100 atoms): 298 to 384 s each on 16 vCPUs (AMD EPYC)."]}